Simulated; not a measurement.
{"formula": "BaV2O6·H2O", "space_group": "P2_12_12_1", "property": "relaxed structure and ground state", "method": {"name": "r²SCAN", "program": "VASP 6.6.1", "in_general": "The crystal is relaxed with density functional theory in VASP, a plane-wave PAW code, using r²SCAN, a meta-GGA functional, with spin. DFT starts from a learned potential's guess (PET-MAD or PET-OMat) where that lies near the starting structure, and from the starting structure too where the guess goes far. A few collinear magnetic orders are tried wherever a moment survives, and the relaxation keeps the starting symmetry unless such an order lowers it. All this is at 0 K, for perfectly ordered crystals, without zero-point energy, spin–orbit coupling, a Hubbard U or long-range dispersion forces. VASP gives the energies, forces and stresses, and our own optimiser moves the atoms and the cell, with the stress corrected for the finite cutoff."}, "values": {"volume_Å3_per_atom": 13.56, "density_g_per_cm3": 3.61, "formation_energy_eV_per_atom": -2.408, "cohesive_energy_eV_per_atom": 5.38, "band_gap_eV": 3.51, "least_direct_gap_eV": 3.55, "magnetic_order": "none"}, "structure": {"cell": {"a": 7.389, "b": 9, "c": 9.784}, "sites": [["Ba", "4a", 0.2369, 0.1049, 0.4738], ["V", "4a", 0.0309, 0.7707, 0.6767], ["V", "4a", 0.2216, 0.4971, 0.4919], ["O", "4a", 0.0072, 0.2373, 0.6605], ["O", "4a", 0.0554, 0.5955, 0.5909], ["O", "4a", 0.1026, 0.3816, 0.3953], ["O", "4a", 0.1058, 0.8598, 0.3345], ["O", "4a", 0.1419, 0.6039, 0.0853], ["O", "4a", 0.1571, 0.3735, 0.8897], ["O", "4a", 0.2144, 0.8729, 0.6701], ["H", "4a", 0.0158, 0.8719, 0.2621], ["H", "4a", 0.1518, 0.7597, 0.3253]], "relaxed_in": "r²SCAN", "starting_structure": "one from the Crystallography Open Database (Avtamonova et al., Izvestiya Akademii Nauk SSSR, Neorganicheskie Materialy, 1988), to which we added H by geometry", "before_relaxation": {"space_group": "P2_12_12_1", "cell": {"a": 7.412, "b": 9.011, "c": 9.741}, "sites": [["Ba", "4a", 0.2448, 0.0999, 0.4794], ["V", "4a", 0.0343, 0.7667, 0.6771], ["V", "4a", 0.2296, 0.4954, 0.4953], ["O", "4a", 0.0089, 0.2387, 0.6584], ["O", "4a", 0.054, 0.5894, 0.5916], ["O", "4a", 0.118, 0.3785, 0.396], ["O", "4a", 0.125, 0.861, 0.321], ["O", "4a", 0.1341, 0.6052, 0.0925], ["O", "4a", 0.144, 0.3736, 0.8959], ["O", "4a", 0.2213, 0.8639, 0.6709], ["H", "4a", 0.0615, 0.8351, 0.2348], ["H", "4a", 0.1735, 0.7696, 0.3637]]}}, "notes_on_the_results": {"notes": ["Relaxed BaV₂O₆·H₂O: space group P2_12_12_1, 48 atoms in the primitive cell, 13.56 Å³ per atom, 3.61 g/cm³", "Neighbours: Ba has 10 O at 2.76 to 3.03 Å. V1 and V2 have 4 O at 1.64 to 1.80 Å [VO₄ tetrahedron, angles 105 to 113°]. O1, O3, O5 and O7 have 1 V at 1.64 to 1.66 Å and 2 Ba at 2.76 to 3.00 Å. O2 has 2 V at 1.80 Å (139° apart) and 1 Ba at 3.03 Å. O4 has 2 H at 0.97 and 0.98 Å (106° apart) and 1 Ba at 2.77 Å. O6 has 2 V at 1.78 and 1.79 Å (159° apart). H1 and H2 have 1 O at 0.97 to 0.98 Å, and face 1 O at 1.77 to 1.96 Å (O–H···O 143 to 166°). The shortest V–V distance is 3.36 Å and Ba–V 3.54 Å.", "DFT ends in this structure both from the starting structure and from a learned potential's guess.", "Formation energy: −2.408 eV per atom, from bcc Ba (space group Im-3m), bcc V (space group Im-3m), O₂ molecules and H₂ molecules.", "Magnetism: no moments survive from a start with parallel spins.", "Band gap (r²SCAN): 3.51 eV, indirect, from Γ to the zone-boundary point k = (0.5, 0.5, 0). The least direct gap is 3.55 eV, at Γ. Here k is in the reciprocal axes of the conventional cell."]}, "run_times": {"this_calculation": ["The learned potential PET-OMat, first guess at the structure, which DFT may not use (48 atoms): 13 s on 4 vCPUs (Intel Xeon).", "VASP, r²SCAN single point, 2 runs (48 atoms, 8 k-points, spin-polarised, light settings): 55 to 58 min each on 4 vCPUs (AMD EPYC).", "VASP, r²SCAN single point (48 atoms, 36 k-points): 14 min on 16 vCPUs (AMD EPYC).", "The learned potential PET-OMat, finite-difference Hessian to precondition DFT's relaxation, 2 runs (48 atoms): 14 to 16 s each on 4 vCPUs (Intel Xeon).", "VASP, r²SCAN relaxation, 2 runs (48 atoms, 8 k-points): 66 min (13 steps) and 90 min (16 steps) on 16 vCPUs (AMD EPYC).", "VASP, r²SCAN single point with band energies (48 atoms, 3×3×3 k-mesh, bands at 51 k-points): 54 min on 16 vCPUs (AMD EPYC).", "Together these used 67 vCPU-hours."]}}